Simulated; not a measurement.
{"step": "CH3C(C)CH* → CH3CC* + CH*", "face": "Mo₅Si₃(110)", "about": "Part of a network of reactions for the thermal atomic layer deposition of Mo5Si3 on itself. The slab was cut from the crystal at rev-vdW-DF2's lattice (a = 9.661, c = 4.905 Å), and is 6.8 Å thick, with its lowest 39% of atoms held and Si outermost. In rev-vdW-DF2 it had the lowest surface energy of 18 endings of 3 low-index faces that aren't polar, each in its smallest cell, at chemical potentials midway between those of the film's equilibria with its two neighbouring solids. In rev-vdW-DF2's tests of this slab with Cl, CO and an adatom, a finer k-mesh than the energies' moved an energy of adsorption by up to 0.01 eV (0.7%), a wider cell (where the site was the same) by 0.010 eV (0.5%), and more held layers by 0.11 eV (5.8%), where the percentages are of those energies' mean size.", "method": "Plane-wave PAW DFT in our DFT code. rev-vdW-DF2 made the structures and vibrations, from starts that learned potentials proposed, and r²SCAN+rVV10, optB88-vdW and RPBE are single points on those structures. optB88-vdW is close kin to rev-vdW-DF2, so their agreement shows little, and RPBE has no dispersion, so it binds large fragments too weakly. A star marks what is adsorbed. Each fragment is alone in its cell on a clean face, where a film that grows is crowded and rough. Energies are electronic, with no zero-point energy unless they say so. The slab is Mo30Si24, with its lowest 21 atoms held, in a cell of 1.01 nm² by 22.5 Å, with a dipole correction. Its k-mesh is 2×2 shifted for structures and 3×3 for energies, which are extrapolated from a Gaussian smearing of 0.2 eV. Each energy had a search for lower electronic states. rev-vdW-DF2's also tested for a magnet, and the other methods have spin only where it found one. Wavenumbers are with the slab held still, so by the reduced mass the stretch of a bond to one of its atoms is too low, by up to about half where that atom is much the lighter. Reactants and products are each at their lowest found, and apart, from runs that aren't among those timed here. Atoms count as bonded within 1.22 times the sum of their covalent radii plus 0.1 Å, and hollows of different stacking aren't told apart.", "search": "The learned potential PET-MAD began 18 scans and 40 guesses with the bonds half made, and refined the lowest, which it also tried at 24 other places. Another learned potential climbed from 32 copies of the lowest tops. DFT tried 2 of the lowest paths, and a lower one may exist. Moves between sites and conformers are taken to be faster than the step. One calculator jumped between all these structures, which is the likely cause of any warning on its trajectory's energy.", "known_errors": ["Against 15 barriers of small molecules on Ru, Rh, Ir and NiAl, derived from measurements (three are those of functionals that match molecular beams, one of them RPBE), the mean absolute error was 0.41 eV (46% of the mean size) in rev-vdW-DF2, 0.50 (55%) in r²SCAN+rVV10, 0.35 (39%) in optB88-vdW and 0.16 (18%) in RPBE. On average rev-vdW-DF2 put the 7 from the gas 0.56 eV (77%) too low, the 5 splittings on the surface 0.29 eV (31%) too low and the 3 recombinations 0.28 eV (22%) too high. In rev-vdW-DF2, 29 differences between them of over 0.2 eV (0.87 on average) were 58% off, and 86% had the right sign. So rev-vdW-DF2 missed our pass mark (0.2 eV and 25%, with differences under 50% off and 85% right in sign). RPBE met it. Trends between faces are barely tested. No measured case had a halogen, a precursor or a large ligand, or was on Mo or a silicide.", "A random 162 steps were searched again on PET-MAD alone, about three times as hard and from another seed. In rev-vdW-DF2 its top was over 0.1 eV lower (about 14% of a typical barrier) in 24, and that much higher in 11. Only 10 of the lower ones were converged saddles that lead to the products, and those were at most 0.5 eV lower.", "As a test of the program alone, VASP made r²SCAN+rVV10 single points on the same structures for 1099 steps of smaller fragments without spin. Its barriers differed from our DFT code's by a mean 0.004 eV (0.6% of their mean size), and by at most 0.03."], "outcome": "The top is a saddle that was converged on DFT's forces, with a negative curvature along its mode. DFT relaxations from its two sides gave the structures before and after it. Those could stop at 0.05 eV/Å, so either may be a shelf and no true minimum.", "top_above_the_reactants_eV": {"rev-vdW-DF2": 0.8, "r²SCAN+rVV10": 0.8, "optB88-vdW": 0.82, "RPBE": 0.82, "range": "0.02 eV, 2% of their mean size (0.02 eV without RPBE)"}, "reaction_energy_eV": {"rev-vdW-DF2": -0.03, "r²SCAN+rVV10": -0.02, "optB88-vdW": -0.05, "RPBE": -0.02, "range": "0.03 eV, of values near zero (0.03 eV without RPBE)", "signs": "too near zero to tell"}, "rates": {"about": "By transition-state theory, at kT/h over the highest in free energy of the top and the two sides, with no tunnelling, diffusion or count of equivalent paths. Where two fragments meet, a constant is per site, and is to be multiplied by both coverages. The adsorbate's atoms vibrate harmonically on a rigid slab, with imaginary modes and those under 50 cm⁻¹ raised to that, which understates the entropy of what is loosely bound.", "°C": [200, 300, 400], "forward": {"rev-vdW-DF2_zero_point_change_to_the_top_eV": -0.08, "rev-vdW-DF2_prefactor_over_the_top_at_300_°C_per_s": "4.0e+12", "log10_rate_constant_per_s": {"rev-vdW-DF2": [4.9, 6.3, 7.3], "r²SCAN+rVV10": [4.8, 6.2, 7.2], "optB88-vdW": [4.7, 6.1, 7.1], "RPBE": [4.7, 6.1, 7.1], "range": [0.2, 0.2, 0.2], "range_without_RPBE": [0.2, 0.2, 0.2]}}, "backward": {"rev-vdW-DF2_zero_point_change_to_the_top_eV": 0.02, "rev-vdW-DF2_prefactor_over_the_top_at_300_°C_per_s": "9.2e+11", "log10_rate_constant_per_s": {"rev-vdW-DF2": [2.9, 4.5, 5.6], "r²SCAN+rVV10": [2.9, 4.5, 5.6], "optB88-vdW": [2.5, 4.1, 5.3], "RPBE": [2.8, 4.4, 5.5], "range": [0.4, 0.4, 0.3], "range_without_RPBE": [0.4, 0.4, 0.3]}}}, "in_rev-vdW-DF2": {"apart": {"CH3C(C)CH*": "C to 2 Mo and 1 Si; C to 1 Mo; C to 1 Mo and 1 Si", "CH*": "C to 2 Mo and 1 Si", "CH3CC*": "C to 2 Mo and 1 Si; C to 2 Mo"}, "along_the_path": {"before": {"eV_against_the_top_on_the_structures_mesh": -0.73, "parting_C2–C3_Å": 1.42, "bonded": "C to 2 Mo and 1 Si; C to 1 Mo; C to 1 Mo and 1 Si"}, "top": {"eV_against_the_top_on_the_structures_mesh": 0.0, "parting_C2–C3_Å": 1.9, "bonded": "C to 2 Mo and 1 Si; C to 1 Mo; C to 1 Mo and 2 Si"}, "after": {"eV_against_the_top_on_the_structures_mesh": -0.62, "parting_C2–C3_Å": 2.89, "bonded": "C to 2 Mo and 1 Si; C to 2 Mo; C to 1 Mo and 2 Si"}}, "at_the_top": {"bonds_to_the_slab_Å": {"C1–Si(s)": [1.86], "C1–Mo(s)": [2.17, 2.23], "C2–Mo(s)": [2.12], "C3–Si(s)": [1.87, 1.93], "C3–Mo(s)": [2.35]}, "own_bonds_Å": {"C1–C2": 1.38, "C2–C3": 1.9, "C3–H4": 1.09, "C2–C5": 1.5, "C5–H6": 1.1, "C5–H7": 1.1, "C5–H8": 1.1}, "bader_charge_e": -2.56, "bader_charges_e": {"C1": -1.1, "C2": -0.19, "C3": -1.49, "H4": 0.09, "C5": 0.05, "H6": 0.03, "H7": 0.02, "H8": 0.02}, "work_function_eV": {"clean": 4.92, "with_it": 4.29}, "d_band_centre_of_the_bonded_atoms_when_clean_eV": -0.32, "largest_move_of_a_slab_atom_Å": 0.16, "wavenumbers_cm-1": "417i 129 200 202 341 356 392 457 537 545 627 698 886 936 997 1032 1345 1402 1418 1423 2921 2985 3013 3058", "structure_Å": "C1 0.00 0.00 0.37; C2 0.25 -1.18 1.04; C3 -1.03 -2.59 1.04; H4 -1.02 -2.65 2.13; C5 1.14 -1.45 2.21; H6 2.04 -0.82 2.14; H7 0.63 -1.18 3.15; H8 1.44 -2.50 2.27; Si(s) -1.12 0.96 -0.77; Mo(s) 1.70 0.29 -0.95; Mo(s) -0.09 -1.79 -0.96; Si(s) -0.69 -4.18 0.01; Si(s) -2.56 -2.41 -0.02"}}, "run_times": ["a search for a fragment's poses with the learned potential PET-MAD (62 atoms): 532 s on 16 vCPUs (Intel Xeon).", "a search for a step's saddles with the learned potential PET-MAD (62 atoms): 849 s on 16 vCPUs (AMD EPYC).", "rev-vdW-DF2 search for a saddle and its ends in our DFT code, with the learned potential PET-MAD choosing the steps (62 atoms): 263 s on 16 vCPUs (AMD EPYC).", "rev-vdW-DF2 relaxation of a slab in our DFT code (54 atoms): 20 s on 16 vCPUs (AMD EPYC).", "rev-vdW-DF2 single point on a slab in our DFT code, with a search for lower electronic states, 3 runs (54 to 62 atoms): 14 to 130 s each on 16 vCPUs (AMD EPYC, Intel Xeon).", "r²SCAN+rVV10 single point on a slab in our DFT code, with a search for lower electronic states, 2 runs (54 to 62 atoms): 105 to 132 s each on 16 vCPUs (Intel Xeon).", "optB88-vdW single point on a slab in our DFT code, with a search for lower electronic states, 2 runs (54 to 62 atoms): 19 to 46 s each on 16 vCPUs (AMD EPYC).", "RPBE single point on a slab in our DFT code, with a search for lower electronic states, 2 runs (54 to 62 atoms): 16 to 19 s each on 16 vCPUs (AMD EPYC).", "searches for saddles and their ends with a learned potential, and not DFT (62 atoms): 29 s on one shared H100.", "rev-vdW-DF2 force constants of an adsorbate by finite differences in our DFT code, 2 runs (62 atoms): 304 to 335 s each on 16 vCPUs (AMD EPYC)."]}